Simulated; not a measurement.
{"formula": "Y2SiO5", "space_group": "P2_1/c", "property": "elastic stiffness", "method": {"name": "r²SCAN, from the stresses under strains of about 1% with the atoms relaxed, at 0 K", "program": "dft", "known_error": "In our tests of r²SCAN on semiconductors and insulators without moments, the bulk modulus was typically 6% from the measured one (167 crystals), and the shear modulus 4%, mostly too high (57)."}, "notes": ["The constants are the independent ones, in Voigt's notation, with x along a and y in the plane of a and b.", "The first three moduli are a polycrystal's, as Hill's means of Reuss's and Voigt's bounds, and they give the sound speeds and the Debye temperature. The hydrostatic bulk modulus is a single crystal's, in the limit of zero pressure. The minimum conductivity is Cahill's estimate of what vibrations alone would carry in the same solid fully disordered, at high temperature, and isn't the crystal's.", "An elastically stable crystal can still have unstable vibrations.", "The remaining notes are on the crystal's structure and ground state.", "The gap in r²SCAN is typically 20 to 30% too narrow, by our tests."], "caution": "The crystal's structure or ground state is in some doubt; see the notes after the results.", "values": {"bulk_modulus_GPa": 151, "shear_modulus_GPa": 63.0, "young_modulus_GPa": 166, "poisson_ratio": 0.32, "elastically_stable": true, "elastic_constants_GPa": {"C11": 236, "C12": 119, "C13": 84.8, "C22": 231, "C23": 123, "C33": 244, "C44": 66.3, "C55": 58.0, "C66": 73.4, "C15": -10.4, "C25": 8.5, "C35": -14.3, "C46": -14.0}, "density_g_per_cm3": 4.75, "hydrostatic_bulk_modulus_GPa": 150, "bulk_modulus_bounds_GPa": [150, 151], "shear_modulus_bounds_GPa": [60.9, 65.1], "universal_anisotropy_index": 0.35, "bulk_over_shear_modulus": 2.39, "young_moduli_along_x_y_z_GPa": [170, 135, 170], "linear_compressibilities_along_x_y_z_per_TPa": [2.55, 1.72, 2.4], "longitudinal_sound_speed_km_per_s": 7.03, "transverse_sound_speed_km_per_s": 3.64, "mean_sound_speed_km_per_s": 4.08, "debye_temperature_K": 523, "minimum_lattice_thermal_conductivity_W_per_m_K": 1.5}, "measured": ["Measured on Y2SiO5 (C2/c): Poisson's ratio 0.31 (polycrystal, impulse excitation).", "Measured on Y2SiO5 (phase not stated): Young's modulus 123 GPa.", "Measured on Y2SiO5 (C2/c): bulk modulus 108 GPa (polycrystal, impulse excitation).", "Measured on Y2SiO5 (X2, C2/c): bulk modulus 108 GPa (ceramic).", "Measured on Y2SiO5 (C2/c): density 4490 kg/m³ (I2/a setting).", "Measured on Y2SiO5 (C2/c): density 4.54 g/cm³.", "Measured on Y2SiO5 (X2, C2/c): shear modulus 47 GPa (ceramic)."], "structure": {"cell": {"a": 9.051, "b": 6.872, "c": 6.689, "beta": 106.13}, "sites": [["Y", "4e", 0.0268, 0.1253, 0.2325], ["Y", "4e", 0.3763, 0.1394, 0.0621], ["Si", "4e", 0.2995, 0.5884, 0.0277], ["O", "4e", 0.1153, 0.6352, 0.9922], ["O", "4e", 0.1139, 0.119, 0.94], ["O", "4e", 0.292, 0.0713, 0.3404], ["O", "4e", 0.3747, 0.0487, 0.728], ["O", "4e", 0.3961, 0.7188, 0.5216]], "relaxed_in": "r²SCAN", "starting_structure": "a calculated one from the Open Quantum Materials Database"}, "ground_state": {"method": "r²SCAN", "program": "dft", "energy_above_hull_meV_per_atom": 12, "magnetic_order": "none"}, "notes_on_the_results": {"notes": ["The remaining notes are on the crystal's structure and ground state.", "The crystal lies 12 meV per atom above another structure of this formula, a measured one (COD 1542007) in space group C2/c."]}, "run_times": {"this_property": ["r²SCAN relaxation in a fixed cell for the elastic constants, 9 runs (32 atoms, 54 k-points): from 12 s (1 step) to 32 s (5 steps) on 16 vCPUs (AMD EPYC), summing to 3.5 min."]}}